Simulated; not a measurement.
{"formula": "IrAg2Zn3", "space_group": "Cmmm", "property": "vacancy", "of": {"defect": "Zn vacancy", "site": ["Zn", "4l", 0, 0.5, 0.2364], "charge": 0}, "method": {"name": "r²SCAN supercell, relaxed in a fixed cell", "program": "dft", "known_error": "In 25 pure metals the vacancy's energy was 0.3 eV from the measured one on average and up to 1.1 eV off; no alloy or metallic compound was checked, and of magnetic compounds only two oxides, whose O vacancies were 0.3 and 0.9 eV too high."}, "notes": ["It is in a supercell of 72 atoms that repeats every 11.2 Å.", "In the compound the chemical potential of Zn is at most its element's, and wherever it is lower, the vacancy costs less by as much.", "An element's sites are numbered in the order in which the structure lists them.", "The values leave out spin–orbit coupling."], "structure": {"cell": {"a": 4.087, "b": 12.273, "c": 7.109}, "sites": [["Ir", "4i", 0, 0.3359, 0], ["Ag", "2a", 0, 0, 0], ["Ag", "2d", 0, 0, 0.5], ["Ag", "4j", 0, 0.3357, 0.5], ["Zn", "4l", 0, 0.5, 0.2364], ["Zn", "8n", 0, 0.1722, 0.2323]], "relaxed_in": "r²SCAN", "starting_structure": "a calculated one from the Alexandria database"}, "values": {"formation_energy_with_its_atom_put_in_its_element_eV": 1.02, "the_same_with_no_atom_moved_eV": 1.26, "element_as": "hcp Zn (space group P6_3/mmc)", "change_of_net_moment_muB": 0.0}, "ground_state": {"method": "r²SCAN", "program": "dft", "energy_above_hull_meV_per_atom": 72, "magnetic_order": "none"}, "notes_on_the_results": {"notes": ["Of the sites that DFT relaxed, the cheapest is Zn1. The energy with no atom moved is rough, since it adds the gain by relaxing as found on the relaxation's coarser k-points.", "Relaxing moves the nearest atoms: 2 Ir by 0.06 Å outwards; 6 Ag by 0.06 to 0.23 Å inwards; 4 Zn by 0.03 Å outwards.", "The final run's finer k-points raised the vacancy's energy by 0.19 eV, which is included. A learned potential (PET-OMat) gave DFT its first guesses, and found no other low minimum by pushing the atoms around this vacancy. Also relaxed: Zn2, 0.26 eV higher (its largest move is Ag's 0.20 Å). That comparison is only on the relaxation's coarser k-points."]}, "run_times": {"this_property": ["The learned potential PET-OMat, relaxations of a supercell with a vacancy (71 atoms, 2 defect positions): 33 s on 16 vCPUs (Intel Xeon).", "r²SCAN relaxation in a fixed cell, 3 runs (16 k-points, 4 steps): from 36 s (72 atoms) to 54 s (71 atoms) on 16 vCPUs (AMD EPYC), summing to 2.2 min.", "r²SCAN single point, 8 runs: from 15 s (12 atoms, 750 k-points) to 2.5 min (71 atoms, 5×5×5 k-mesh) on 16 vCPUs, summing to 11 min.", "r²SCAN single point (12 atoms, 96 k-points): 8 s on 4 vCPUs (Intel Xeon).", "Together these used 3.7 vCPU-hours.", "Its runs, timed or not, include those on the perfect crystal, but not any shared ones behind its element's energy."]}}